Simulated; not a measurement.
{"film": "Mo5Si3", "face": "Mo₅Si₃(110)", "precursor": "MoO2Cl2", "co_reactants": ["SiH2I2"], "about": "A calculated cycle of thermal atomic layer deposition (ALD), in growth on one face of the film itself, so it says nothing of nucleation on another material. Its values are calculated, and use a measurement only where they say so. The precursor and the process may never have been tried, and volatility wasn't calculated. * marks an adsorbed species, (g) a gas and (s) a solid. Formulas show which atoms are joined, and no multiple bonds.", "caveat": "In rev-vdW-DF2's tests of this slab with Cl, CO and an adatom, a finer k-mesh than the energies' moved an energy of adsorption by up to 0.01 eV (0.7%), a wider cell (where the site was the same) by 0.010 eV (0.5%), and more held layers by 0.11 eV (5.8%), where the percentages are of those energies' mean size.", "series": ["Thermal ALD on Mo₅Si₃(110) with SiH2I2, in which the metal's precursor changes", "Thermal ALD on Mo₅Si₃(110) from MoO2Cl2, in which the co-reactant changes", "Thermal ALD from MoO2Cl2 and SiH2I2, in which the film or its face changes"], "conditions": "MoO2Cl2 at 10 Pa for 2 s, then SiH2I2 at 100 Pa for 10 s, each followed by 5 s in vacuum.", "method": {"slab": "The slab was cut from the crystal at rev-vdW-DF2's lattice (a = 9.661, c = 4.905 Å), and is 6.8 Å thick, with its lowest 39% of atoms held and Si outermost. In rev-vdW-DF2 it had the lowest surface energy of 18 endings of 3 low-index faces that aren't polar, each in its smallest cell, at chemical potentials midway between those of the film's equilibria with its two neighbouring solids.", "dft": "Plane-wave PAW DFT in our DFT code. Each adsorbed fragment and each step was calculated alone on a slab about 11 to 14 Å wide. Learned potentials proposed poses and paths, and rev-vdW-DF2 gave the structures and the adsorbates' harmonic vibrations. r²SCAN+rVV10, optB88-vdW and RPBE are single points on those. optB88-vdW is close kin to rev-vdW-DF2, so their agreement shows little. RPBE has no dispersion, and can leave a molecule unbound on those structures, which acts as a false barrier to its landing, so its kinetics means little for bulky precursors.", "network": "The steps were listed by rule: the loss of each ligand, the scissions of small fragments, chosen transfers of H and of ligands, and the ways to volatile products. A step outside that list may be faster. A metal complex or silane that any of our cycles doses is taken only in the pose in which it lands, even where a step makes it on the face. Some have a form that is lower by 0.2 to about 2 eV, so such a step can be far too slow.", "rates": "Harmonic transition-state theory, on the adsorbates' own modes less a saddle's lowest, with those under 50 cm⁻¹ raised to that, and ideal gases with their full entropy. There's no tunnelling, and equivalent paths count once. Diffusion and a molecule's landing in its adsorbed state are assumed to have no barrier. An atom joins or leaves a solid, with no barrier, as a bare adatom. On a flat face a lone one usually lies well above the solid, so the last ligand may leave more easily at a real step or island. A metal atom can also do so with one of the face's O, as at a kink, and in a further run with one halogen. Either can give etching, which may or may not be real. Where DFT's layers of a compound film's own elements, or of Al or Zn, gather into islands, atoms also pass straight between those and the solids, which can speed etching as well as growth, though a step's values are a lone adatom's. Other atoms first have to leave theirs.", "simulation": "Our own mean-field rate equations, with 15 sites a nm² and nothing fitted to measurements, ran from the clean face for up to 100 cycles. Residues can go on building up for thousands, so even a growth that isn't marked as still changing may later fall, or stop. By-products never return, one with a metal, Si or B but no C or H leaves no faster than its vapour pressure in that functional allows (where it isn't also a reactant, and the calculated solids and 100 Pa of O2 can make it up; RPBE's is often many powers of ten above the others', and can give false etching), and the face keeps its structure. In a cycle, residues stay on top and block the face, and a solid that their chemical potentials favour is only noted. The precursor was also run by itself, on the steps that all its cycles on this face share, and once more with its metal's carbides, nitrides, oxides and phosphides free to grow and one atomic layer of the film within reach. Any carbon of its own can also become graphite, with no barrier, in a third such run, and in no other. In those three its own O, and its N except on a nitride, are crowded as its other fragments are. No other solid has a surface of its own, so the model can miss the growth of an oxide that ends a real window. The cycles ended sooner only where they repeated exactly, or were very slow to integrate. Any others are marked as still changing if their deposit varied by over 5% plus 0.005 atoms a nm² in the last 30, unless they swing. A swing's mean can depend on the time steps. The metal and each calculated compound of the film's two elements can grow, with no barrier to nucleation or to mixing, though a bare metal atom reaches a compound only through its pure solid, and one atomic layer of the earlier film can react in each cycle, or in the whole of a reactant's run by itself. Many windows rest on that depth. Si or B that nothing takes up stays adsorbed, so its dose limits itself by assumption. Bare foreign adatoms that are under 1e-20 a site name no solid, unless the face also holds islands of them, or bare carbon chains. A gas whose solids weren't calculated is assumed to have another halide's vapour pressure: MoOI4 takes MoOBr4's. In rev-vdW-DF2 at 300 °C, 37 pairs of one metal's like chlorides, bromides and iodides, of which at least one was under 100 Pa, differed by a mean 0.8 powers of ten (6% of the free energy of vaporisation), and Mo's and Rh's fluorides by up to 4.", "crowding": "A fragment's binding weakens as in DFT's layers of it, or of one with the same two or more atoms other than H, and steeply beyond the densest, which a small cell can make too sharp for a large ligand. Any other, and NH3, is raised by the layer's spreading pressure times its van der Waals footprint, and if it's volatile by at most its binding. Any attraction in DFT's layers is left out, unless single atoms gather into islands. A gas with a calculated vapour pressure counts as volatile above 1e-4 Pa, a sharp switch that can itself start or stop the growth. Only this cycle's own layers lend their curves, so another cycle on this face may crowd the same fragment differently. A molecule that may lie on top of the layer takes almost no room, so one that evaporates slowly can pile up past a layer. A metal complex's saddle is raised as its reactants are, and any other by the mean of its two sides. There are no hydrogen bonds between unlike species, so NH3 and H2O are hindered too much. In 5678 of our rev-vdW-DF2 calculations of a fragment or a saddle in a layer of another, made after this rule was chosen, the mean rise was 0.52 eV, and 0.80 eV by this rule, whose mean error was 0.50 eV (77% of the rises' mean size). 40% of those layers were of O, CO, Cl or F, and 75% on pure metals. A full layer can jam, since a step's products need their whole size in it, which can give a false lack of growth. Growth can be very sensitive to those sizes: making one residue 7% smaller cut one cycle's a hundredfold, and giving fragments that differ only in H their own sizes, in place of one, moved some onsets by over 200 K, in several functionals alike. The model also assumes that H crowds only H, that bare metal atoms crowd only each other, that a co-reactant's own O, N, halogen, Si, B, Al or Zn species crowd only each other (but for O beside a halide or oxide precursor), and that all the rest crowd each other. In DFT's layers those groups do crowd each other. The assumption stands in for a real layer's defects and for reactions on top of it, so the groups' amounts can add up to more than a real face holds. One further run has a single group."}, "checks_against_measurements": ["This model missed our pass mark against published processes (70% of each outcome right, and temperatures within 50 K, better than guessing their median and 75% in order). So did an earlier version, whose cases guided its changes. It ran at its own doses, on flat faces, and is fitted to no case, but wasn't built blind to any. Growth counted, self-limited or not, at any temperature that the paper tried, unless one foreign solid stayed favoured. The figures are rev-vdW-DF2's. Its new cases are too few for a pass. Of 6 processes that grew the metal, it grew it in 3, but all of those are just old cases with one more dose. In 6 that grew an oxide or a nitride, it grew no metal, but nothing else either. For 7 precursors, its temperatures of decomposition were a mean 219 K from the published ones (42% of the absolute temperature; +162 K with its sign), or 120 K (23%; +40 K) if their carbon can become graphite, against 85 K for guessing their median. Many of the published ones are only upper bounds, and one is disputed. On the old cases, which are no test of the changes, it grew the metal in 19 of the 24 that did (RPBE in 4, and rev-vdW-DF2 in 2 if every adsorbate crowds every other), and wrongly in 3 of the 11 that didn't. It was off by 78 K (16%; +58 K) in 18 lowest reported temperatures of growth, against 47 K for guessing, and by 267 K (50%; +255 K) in 8 of decomposition, or 126 K (24%; +37 K) with graphite, against 86 K. Temperatures outside 50 to 650 °C count as those ends, and without graphite 9 of the 15 precursors didn't decompose below 650 °C. Most of the processes that grew the metal burn the ligands of Ru, Rh or Ir, and none confirms the model's growth from a chloride, or of a silicide or an aluminide.", "The model also missed our pass mark on published processes for Co, Cu, Ni, Pt, W and four nitrides, with no silicide or aluminide among them. They were listed beforehand, but the model was then changed after runs on closely related cycles, and a few weren't calculated. In rev-vdW-DF2 it grew the metal in 13 of 15 that did (7 if every adsorbate crowds every other, and 4 in RPBE), though two of those were only a Cu precursor's own decomposition. The count stayed at 13 until more of nitrogen's steps were added, which made it 14, but that came after these results had been seen, so the gain is no test. It grew the metal in just 2 of 12 more that had been set aside as poorer tests. It grew a conducting nitride in 2 of 10 that did, and only from 450 °C. Of 28 that gave an oxide, another nitride or nothing, it wrongly grew the conductor in 11 (4 with that crowding), and nothing in 14. With O₂ or O₃ as the only co-reactant, all 12 processes of Co, Cu, Ni and W really gave oxides, but it gave the metal in 7. It was off by a mean 122 K (23% of the absolute temperature; +89 K with its sign) in 11 lowest reported temperatures of growth, most of all on the nitrides, against 79 K for guessing their median. In 11 temperatures of decomposition, many only bounds and none on Cu or Ni, it was off by 264 K (51%; +264 K), or 135 K (26%; +84 K) with graphite, against 66 K. Those figures count as 650 °C the 2 that didn't grow below that, and the 7 that didn't decompose (1 with graphite).", "Against the tabulated enthalpies of 26 whole reactions of 12 precursors (halides, carbonyls and RuO₄), for each molecule of precursor, the mean absolute error was 1.57 eV (47% of the mean size) in rev-vdW-DF2, 1.59 (47%) in r²SCAN+rVV10, 1.94 (57%) in optB88-vdW and 1.76 (52%) in RPBE. Every one was too far uphill in every method, so the methods' spread doesn't show this error. VASP repeated three of them in all but RPBE, and was a further 0.05 to 0.36 eV uphill (2% to 13% of the error). In rev-vdW-DF2, 93 differences between them of over 0.3 eV (5.1 on average) were 15% off, and 95% had the right sign. So rev-vdW-DF2 missed our pass mark (0.5 eV and 15%). For 3 that burn two precursors' ligands, the mean absolute error was 5.53 eV (8.9% of the mean size) in rev-vdW-DF2, 4.46 (7.1%) in r²SCAN+rVV10, 5.67 (9.1%) in optB88-vdW and 4.88 (7.8%) in RPBE. So rev-vdW-DF2 missed our pass mark (the same).", "Against 15 barriers of small molecules on Ru, Rh, Ir and NiAl, derived from measurements (three are those of functionals that match molecular beams, one of them RPBE), the mean absolute error was 0.41 eV (46% of the mean size) in rev-vdW-DF2, 0.50 (55%) in r²SCAN+rVV10, 0.35 (39%) in optB88-vdW and 0.16 (18%) in RPBE. On average rev-vdW-DF2 put the 7 from the gas 0.56 eV (77%) too low, the 5 splittings on the surface 0.29 eV (31%) too low and the 3 recombinations 0.28 eV (22%) too high. In rev-vdW-DF2, 29 differences between them of over 0.2 eV (0.87 on average) were 58% off, and 86% had the right sign. So rev-vdW-DF2 missed our pass mark (0.2 eV and 25%, with differences under 50% off and 85% right in sign). RPBE met it. Trends between faces are barely tested. No measured case had a halogen, a precursor or a large ligand, or was on Mo or a silicide.", "Against 9 binding energies of H, O and small molecules on Ru, Rh and Ir, derived from measurements, the mean absolute error was 0.33 eV (29% of the mean size) in rev-vdW-DF2, 0.49 (43%) in r²SCAN+rVV10, 0.33 (29%) in optB88-vdW and 0.29 (25%) in RPBE. In rev-vdW-DF2, all of them were too strong. RPBE's error is mostly that of NH₃ and two alkanes, which it binds too weakly or not at all. In rev-vdW-DF2, 7 differences between them of over 0.2 eV (0.61 on average) were 25% off, and 100% had the right sign. So rev-vdW-DF2 missed our pass mark (0.2 eV and 25%, with differences under 50% off and 85% right in sign). Trends between faces are barely tested. No measured case had a halogen, a precursor or a large ligand, or was on Mo or a compound."], "this_network": {"fragments": 77, "steps": {"with a saddle": 107, "with no saddle on their lowest proposed path": 7, "with an estimated top": 9, "dropped, since a fragment of theirs falls apart by itself": 2}, "layers": 10}, "how_steps_are_given": "Each functional's list is the reaction energy and the barrier (electronic, in eV), and log10 of the rate constant per second at 200, 300 and 400 °C. All are for the bare face, and count from reactants that lie apart, so crowding changes them. A rate is the constant times each reactant's coverage, and a landing's is for one site at its dose's pressure. The bonds and the prefactor are rev-vdW-DF2's, and the prefactor goes with the electronic barrier at 300 °C. The lists of fastest steps rank only scissions, chosen transfers and desorption, and not additions or most other reverse steps, which may be faster.", "cycle": {"simulation": "rev-vdW-DF2's at 575 °C", "outcome": "self-limited growth, off the film's composition, with solid SiO2 favoured", "its last cycle's balance for each Mo atom, to two figures, without traces but with side reactions, which an endless supply of gas can make huge": "1.6 MoO2Cl2(g) + 6200 SiH2I2(g) → MoSi2(s) + 0.046 MoOCl3(g) + 0.55 MoOCl2(g) + 0.98 SiCl2(g) + 6200 SiI2(g) + 2.6 SiO(g) + 6200 H2(g) + 0.62 I2(g) + 9.9 I(g)", "doubt": "For its gases to leave at 575 °C, the model's crowding has to weaken their binding: I2's by at least 1.1 eV. On a real face they may stay, or react in another way.", "route": "One closed route along that cycle's net flows, for one unit of MoSi2. Others run beside it, so its net reaction needn't be the balance.", "net": {"reaction": "MoO2Cl2(g) + 5 SiH2I2(g) → MoSi2(s) + SiCl2(g) + 2 SiO(g) + 5 H2(g) + 10 I(g)", "electronic energy, and free energy at 200, 300 and 400 °C with each gas at 1 bar, in eV": {"rev-vdW-DF2": [19.05, 12.77, 11.5, 10.24], "r²SCAN+rVV10": [20.02, 13.74, 12.47, 11.21], "optB88-vdW": [19.28, 13.0, 11.73, 10.46], "RPBE": [18.45, 12.17, 10.9, 9.64]}, "agreement": "The functionals agree on the sign at 300 °C, where they differ by up to 1.57 eV, or 13% of its mean size.", "by_other_methods": {"about": "Enthalpy at 298 K, partly from measurement. The gases and the solid's free atoms are in each method, in Gaussians, with rev-vdW-DF2's vibrations. The atoms condense by their elements' measured enthalpies of sublimation (CRC Handbook, 2000), and a compound forms from its elements in rev-vdW-DF2. It has no spin–orbit coupling, whose lowering of a heavy atom would put deposition further downhill. No rate or simulation uses it. Against the tabulated enthalpies of 12 reductions of gaseous halides and oxides by H₂, the mean absolute error was 0.46 eV (20% of the mean size) in ωB97M-V, 0.55 (23%) in ωB97M(2) and 0.35 (15%) in CCSD(T). So ωB97M-V missed our pass mark (0.5 eV and 15%). On the 26 reactions by which the slabs' methods were checked, the mean absolute error was 0.72 eV (21% of the mean size) in ωB97M-V, 0.85 (25%) in ωB97M(2) and 0.32 (9.4%) in CCSD(T). On the 3 that burn ligands, the mean absolute error was 1.68 eV (2.7% of the mean size) in ωB97M-V, 1.68 (2.7%) in ωB97M(2) and 0.32 (2.1%) in CCSD(T) (on the 1 that gave a value). No scored case had Rh or Ir.", "enthalpy_at_25_°C_eV": {"CCSD(T)": 17.4, "ωB97M-V": 16.28, "ωB97M(2)": 18.16}}}, "doses": [{"dose": "MoO2Cl2", "sum": "MoO2Cl2(g) + 3 Si* → MoSi2(s) + SiCl2(g) + 2 O*", "steps": [{"step": "MoO2Cl2(g) → MoO2Cl2*", "rev-vdW-DF2": [-2.66, 0.0, 3.8, 3.7, 3.7], "r²SCAN+rVV10": [-3.02, 0.0, 3.8, 3.7, 3.7], "optB88-vdW": [-2.56, 0.0, 3.8, 3.7, 3.7], "RPBE": [-0.7, 0.0, 3.8, 3.3, 2.5]}, {"step": "MoO2Cl2* → MoO2Cl* + Cl*, with no saddle by assumption", "note": "Many starts of MoO2Cl2* fell apart as they relaxed on the learned potential PET-MAD, so the simulation lets it split and rejoin with no saddle, beside any path that has one. DFT didn't test that.", "reaction_energy_eV": {"rev-vdW-DF2": -0.79, "r²SCAN+rVV10": -0.76, "optB88-vdW": -0.82, "RPBE": -0.85}}, {"step": "MoO2Cl* → MoOCl* + O*", "rev-vdW-DF2": [-0.35, 0.42, 9.6, 10.4, 10.9], "r²SCAN+rVV10": [-0.39, 0.48, 8.9, 9.8, 10.4], "optB88-vdW": [-0.36, 0.37, 10.1, 10.8, 11.2], "RPBE": [-0.32, 0.12, 12.7, 12.9, 13.1], "bonds_at_the_saddle": "Mo–O 2.73 Å", "log10_prefactor": 14.0}, {"step": "MoOCl* → MoO* + Cl*", "note": "Its lowest proposed path only rose, with no saddle, so the barrier is a lower bound for that path.", "rev-vdW-DF2": [0.12, 0.19, 10.5, 10.9, 11.1], "r²SCAN+rVV10": [0.19, 0.21, 10.4, 10.7, 11.0], "optB88-vdW": [0.1, 0.17, 10.7, 11.0, 11.3], "RPBE": [-0.26, 0.14, 11.1, 11.3, 11.5], "log10_prefactor": 12.6}, {"step": "MoO* → Mo(s) + O*, as at a kink, with no saddle by assumption", "reaction_energy_eV": {"rev-vdW-DF2": -1.42, "r²SCAN+rVV10": -1.5, "optB88-vdW": -1.4, "RPBE": -0.92}}, {"step": "1/2 Mo(s) + Si* → 1/2 MoSi2(s)", "times": "2", "reaction_energy_eV": {"rev-vdW-DF2": -0.9, "r²SCAN+rVV10": -0.98, "optB88-vdW": -0.83, "RPBE": -0.88}}, {"step": "Cl* + Si* → SiCl*", "rev-vdW-DF2": [0.14, 1.08, 1.7, 3.7, 5.1], "r²SCAN+rVV10": [0.13, 1.22, 0.1, 2.4, 4.0], "optB88-vdW": [0.09, 1.03, 2.2, 4.1, 5.4], "RPBE": [-0.01, 0.91, 3.4, 5.1, 6.3], "bonds_at_the_saddle": "Si–Cl 2.17 Å", "log10_prefactor": 13.1}, {"step": "SiCl* + Cl* → SiCl2*", "rev-vdW-DF2": [0.33, 1.11, 1.0, 3.1, 4.5], "r²SCAN+rVV10": [0.36, 1.24, -0.3, 1.9, 3.6], "optB88-vdW": [0.3, 1.1, 1.1, 3.2, 4.6], "RPBE": [0.22, 1.1, 1.1, 3.1, 4.6], "bonds_at_the_saddle": "Si–Cl 3.04 Å", "log10_prefactor": 12.8}, {"step": "SiCl2* → SiCl2(g)", "rev-vdW-DF2": [2.56, 2.56, -9.5, -5.0, -1.8], "r²SCAN+rVV10": [2.89, 2.89, -12.9, -7.8, -4.2], "optB88-vdW": [2.55, 2.55, -9.4, -4.9, -1.7], "RPBE": [1.82, 1.82, -1.6, 1.6, 3.8], "log10_prefactor": 17.6}]}, {"dose": "SiH2I2", "sum": "5 SiH2I2(g) + 2 O* → 2 SiO(g) + 5 H2(g) + 10 I(g) + 3 Si*", "steps": [{"step": "SiH2I2(g) → SiH2I2*", "times": "5", "rev-vdW-DF2": [-2.07, 0.0, 4.7, 4.6, 4.6], "r²SCAN+rVV10": [-2.1, 0.0, 4.7, 4.6, 4.6], "optB88-vdW": [-1.99, 0.0, 4.7, 4.6, 4.6], "RPBE": [-0.53, 0.0, 4.7, 4.3, 3.8]}, {"step": "SiH2I2* → SiHI2* + H*, with no saddle by assumption", "times": "5", "note": "Many starts of SiH2I2* fell apart as they relaxed on the learned potential PET-MAD, so the simulation lets it split and rejoin with no saddle, beside any path that has one. DFT didn't test that.", "reaction_energy_eV": {"rev-vdW-DF2": -0.4, "r²SCAN+rVV10": -0.47, "optB88-vdW": -0.44, "RPBE": -0.8}}, {"step": "SiHI2* → SiHI* + I*", "times": "5", "rev-vdW-DF2": [-0.58, 0.44, 7.9, 8.7, 9.3], "r²SCAN+rVV10": [-0.57, 0.49, 7.4, 8.3, 8.9], "optB88-vdW": [-0.58, 0.47, 7.5, 8.4, 9.0], "RPBE": [-0.46, 0.48, 7.5, 8.4, 9.0], "bonds_at_the_saddle": "Si–I 2.80 Å", "log10_prefactor": 12.6}, {"step": "SiHI* → SiI* + H*", "times": "5", "rev-vdW-DF2": [-0.25, 0.56, 7.1, 8.1, 8.7], "r²SCAN+rVV10": [-0.31, 0.44, 8.3, 9.1, 9.6], "optB88-vdW": [-0.2, 0.63, 6.3, 7.4, 8.2], "RPBE": [-0.29, 0.33, 9.5, 10.1, 10.5], "bonds_at_the_saddle": "Si–H 1.86 Å", "log10_prefactor": 13.0}, {"step": "SiI* → Si* + I*", "times": "5", "rev-vdW-DF2": [-0.4, 0.46, 7.7, 8.6, 9.2], "r²SCAN+rVV10": [-0.39, 0.61, 6.1, 7.3, 8.1], "optB88-vdW": [-0.33, 0.43, 8.1, 8.9, 9.4], "RPBE": [-0.23, 0.66, 5.6, 6.8, 7.7], "bonds_at_the_saddle": "Si–I 4.07 Å", "log10_prefactor": 12.6}, {"step": "Si* + O* → SiO*", "times": "2", "rev-vdW-DF2": [0.19, 0.59, 6.7, 7.8, 8.6], "r²SCAN+rVV10": [0.29, 0.74, 5.2, 6.5, 7.5], "optB88-vdW": [0.12, 0.58, 6.9, 8.0, 8.7], "RPBE": [0.26, 0.59, 6.8, 7.8, 8.6], "bonds_at_the_saddle": "O–Si 2.30 Å", "log10_prefactor": 13.0}, {"step": "SiO* → SiO(g)", "times": "2", "rev-vdW-DF2": [2.32, 2.32, -7.3, -3.2, -0.3], "r²SCAN+rVV10": [2.62, 2.62, -10.6, -5.8, -2.6], "optB88-vdW": [2.24, 2.24, -6.5, -2.5, 0.3], "RPBE": [1.66, 1.66, -0.3, 2.6, 4.7], "log10_prefactor": 17.2}, {"step": "2 H* → H2*", "times": "5", "note": "Its top is the highest of several saddles.", "rev-vdW-DF2": [1.01, 1.18, 2.1, 4.3, 6.0], "r²SCAN+rVV10": [1.17, 1.29, 0.9, 3.4, 5.2], "optB88-vdW": [0.96, 1.14, 2.5, 4.7, 6.3], "RPBE": [0.86, 1.11, 2.8, 5.0, 6.5], "bonds_at_the_saddle": "H–H 0.76 Å", "log10_prefactor": 14.8}, {"step": "H2* → H2(g)", "times": "5", "rev-vdW-DF2": [0.06, 0.06, 11.4, 11.4, 11.3], "r²SCAN+rVV10": [0.05, 0.05, 11.5, 11.4, 11.4], "optB88-vdW": [0.07, 0.07, 11.3, 11.2, 11.2], "RPBE": [-0.01, 0.0, 12.2, 12.0, 11.8], "log10_prefactor": 11.9}, {"step": "I* → I(g)", "times": "10", "rev-vdW-DF2": [3.1, 3.1, -18.4, -12.8, -8.8], "r²SCAN+rVV10": [3.14, 3.14, -18.9, -13.1, -9.1], "optB88-vdW": [3.08, 3.08, -18.2, -12.6, -8.6], "RPBE": [2.47, 2.47, -11.7, -7.2, -4.1], "log10_prefactor": 14.5}]}]}, "competing_reactions": {"fastest_steps_of_each_reactant_and_ligand": {"MoO2Cl2*": [{"step": "MoO2Cl2* → MoO2Cl* + Cl*, with no saddle by assumption", "values": "as above"}, {"step": "MoO2Cl2* → MoOCl2* + O*", "rev-vdW-DF2": [-1.0, 0.25, 10.5, 10.9, 11.2], "r²SCAN+rVV10": [-1.06, 0.26, 10.3, 10.8, 11.1], "optB88-vdW": [-1.01, 0.18, 11.1, 11.5, 11.7], "RPBE": [-1.0, 0.02, 12.9, 12.9, 12.9], "bonds_at_the_saddle": "Mo–O 2.71 Å", "log10_prefactor": 13.1}, {"step": "MoO2Cl2* + SiI3* → MoO2Cl* + SiClI3*", "note": "Its lowest proposed path had no saddle. Any further barrier is the height of a pose on that path over the lowest one.", "rev-vdW-DF2": [-0.46, 0.52, 8.6, 9.6, 10.3], "r²SCAN+rVV10": [-0.54, 0.73, 6.4, 7.8, 8.7], "optB88-vdW": [-0.5, 0.34, 10.6, 11.2, 11.7], "RPBE": [-0.74, 0.08, 13.0, 13.1, 13.1], "log10_prefactor": 14.2}, {"step": "MoO2Cl2* → MoO2Cl2(g)", "rev-vdW-DF2": [2.66, 2.66, -8.5, -3.7, -0.4], "r²SCAN+rVV10": [3.02, 3.02, -12.3, -6.9, -3.1], "optB88-vdW": [2.56, 2.56, -7.5, -2.9, 0.3], "RPBE": [0.7, 0.7, 12.4, 13.1, 13.1], "log10_prefactor": 19.7}], "SiH2I2*": [{"step": "SiH2I2* → SiHI2* + H*, with no saddle by assumption", "values": "as above"}, {"step": "SiH2I2* → SiH2I* + I*", "rev-vdW-DF2": [-0.87, 0.44, 8.2, 9.1, 9.6], "r²SCAN+rVV10": [-0.95, 0.45, 8.2, 9.0, 9.6], "optB88-vdW": [-0.92, 0.46, 8.0, 8.9, 9.5], "RPBE": [-1.18, 0.43, 8.4, 9.2, 9.7], "bonds_at_the_saddle": "Si–I 3.46 Å", "log10_prefactor": 13.0}, {"step": "SiH2I2* → SiHI2* + H*", "note": "In DFT further bonds parted beyond its top.", "rev-vdW-DF2": [-0.4, 0.85, 5.2, 6.6, 7.6], "r²SCAN+rVV10": [-0.47, 0.97, 3.9, 5.6, 6.7], "optB88-vdW": [-0.44, 0.89, 4.7, 6.2, 7.3], "RPBE": [-0.8, 0.88, 4.9, 6.3, 7.4], "bonds_at_the_saddle": "Si–H 1.99 Å", "log10_prefactor": 14.1}, {"step": "SiH2I2* → SiH2I2(g)", "rev-vdW-DF2": [2.07, 2.07, -3.8, -0.1, 2.4], "r²SCAN+rVV10": [2.1, 2.1, -4.2, -0.4, 2.2], "optB88-vdW": [1.99, 1.99, -2.9, 0.6, 3.0], "RPBE": [0.53, 0.53, 12.6, 13.1, 13.1], "log10_prefactor": 18.1}]}, "the_precursor_alone": {"about": "One dose and purge of the precursor on the clean face at 400 °C, in rev-vdW-DF2's simulation.", "gases_given_off_less_taken_up_per_nm2": {"MoO2Cl2(g)": -15, "MoOCl3(g)": 9.7, "MoCl4(g)": 0.076, "SiCl2(g)": 0.02, "MoOCl2(g)": 0.018}, "left_on_each_nm2": {"O*": 20, "SiCl2*": 0.14}, "one_of_its_routes": "1/12 Mo5Si3(s) + MoO2Cl2(g) → 1/4 Mo3Si(s) + 2/3 MoOCl3(g) + 4/3 O*", "steps": [{"step": "MoO2Cl2(g) → MoO2Cl2*", "values": "as above"}, {"step": "MoO2Cl2* → MoOCl2* + O*", "times": "2/3", "values": "as above"}, {"step": "MoO2Cl2* → MoO2Cl* + Cl*, with no saddle by assumption", "times": "1/3", "values": "as above"}, {"step": "MoO2Cl* → MoOCl* + O*", "times": "1/3", "values": "as above"}, {"step": "MoOCl* → MoO* + Cl*", "times": "1/3", "values": "as above"}, {"step": "MoOCl2* + Cl* → MoOCl3*", "times": "2/3", "rev-vdW-DF2": [0.74, 0.92, 3.3, 5.0, 6.2], "r²SCAN+rVV10": [0.8, 0.99, 2.6, 4.4, 5.7], "optB88-vdW": [0.72, 0.89, 3.7, 5.3, 6.5], "RPBE": [0.57, 0.72, 5.5, 6.8, 7.7], "bonds_at_the_saddle": "Mo–Cl 3.33 Å", "log10_prefactor": 13.1}, {"step": "MoOCl3* → MoOCl3(g)", "times": "2/3", "rev-vdW-DF2": [3.43, 3.43, -16.0, -9.8, -5.5], "r²SCAN+rVV10": [3.58, 3.58, -17.6, -11.2, -6.6], "optB88-vdW": [3.34, 3.34, -15.0, -9.0, -4.8], "RPBE": [1.63, 1.63, 3.2, 6.0, 8.0], "log10_prefactor": 20.3}, {"step": "MoO* → Mo(s) + O*, as at a kink, with no saddle by assumption", "times": "1/3", "values": "as above"}, {"step": "3/4 Mo5Si3(s) → 5/4 Mo3Si(s) + Si*", "times": "1/5", "reaction_energy_eV": {"rev-vdW-DF2": 0.93, "r²SCAN+rVV10": 1.01, "optB88-vdW": 0.9, "RPBE": 0.94}}, {"step": "5/3 Mo(s) + Si* → 1/3 Mo5Si3(s)", "times": "1/5", "reaction_energy_eV": {"rev-vdW-DF2": -1.21, "r²SCAN+rVV10": -1.34, "optB88-vdW": -1.14, "RPBE": -1.21}}]}, "by_thermodynamics": {"about": "Each reactant's most favourable overall reaction by itself or with the film, whatever its rate, among the calculated solids and this network's gases, by rev-vdW-DF2's free energy at 300 °C.", "MoO2Cl2": {"reaction": "11/8 Mo5Si3(s) + MoO2Cl2(g) → 21/8 Mo3Si(s) + SiO2(s) + 1/2 SiCl4(g)", "electronic energy, and free energy at 200, 300 and 400 °C with each gas at 1 bar, in eV": {"rev-vdW-DF2": [-3.89, -3.12, -2.97, -2.83], "r²SCAN+rVV10": [-4.5, -3.73, -3.59, -3.44], "optB88-vdW": [-4.11, -3.34, -3.2, -3.05], "RPBE": [-2.76, -2.0, -1.85, -1.71]}, "agreement": "The functionals agree on the sign at 300 °C, where they differ by up to 1.74 eV, or 60% of its mean size."}, "SiH2I2": {"reaction": "1/14 Mo5Si3(s) + SiH2I2(g) → 5/14 MoSi2(s) + 1/2 SiI4(g) + H2(g)", "electronic energy, and free energy at 200, 300 and 400 °C with each gas at 1 bar, in eV": {"rev-vdW-DF2": [-0.38, -0.55, -0.57, -0.6], "r²SCAN+rVV10": [-0.36, -0.52, -0.55, -0.58], "optB88-vdW": [-0.28, -0.44, -0.47, -0.5], "RPBE": [-0.21, -0.38, -0.4, -0.43]}, "agreement": "The functionals agree on the sign at 300 °C, where they differ by up to 0.17 eV, or 34% of its mean size."}}, "decomposition_in_the_gas": {"method": "Single points in Gaussian bases in our DFT code, on PBE0-D3(BJ) structures, for the single steps that a search with the learned potential OrbMol-v2 found likeliest. Saddles have transition-state theory's rates, and bonds that break without one a ceiling, from rejoining at every collision. The rates are for 10 Pa of the vapour in 100 Pa of N2, and are forward ones alone, so less is lost where the products rejoin. Surfaces, chains and routes of several steps aren't counted, and can be far faster. Against 5 measured rates of silanes' and aluminium alkyls' eliminations at high pressure, the rates were off by a mean factor of 18.1 in ωB97M-V, 19.8 in PBE0-D3(BJ) and 86.0 in r²SCAN-D4. As free-energy barriers, in ωB97M-V, 8 differences between them of over 0.2 eV (0.68 on average) were 29% off, and 100% had the right sign. So ωB97M-V missed our pass mark (tenfold, with differences under 50% off and 85% right in sign). No transition metal's rate was checked, nor the slowing at low pressure. These rates aren't in the simulation.", "MoO2Cl2": {"fastest_at_400_°C": "MoO2Cl2 → MoO2Cl + Cl", "log10 of a ceiling on the calculated channels' forward rate per second at 200, 300 and 400 °C": {"ωB97M-V": [-27.8, -20.4, -15.4], "PBE0-D3(BJ)": [-28.8, -21.3, -16.1], "r²SCAN-D4": [-30.6, -22.7, -17.2], "ωB97M(2)": [-29.0, -21.4, -16.2], "CCSD(T)": [-27.8, -20.5, -15.4]}}, "SiH2I2": {"fastest_at_400_°C": "SiH2I2 → SiHI + HI", "log10 of the calculated channels' forward rate per second at 200, 300 and 400 °C": {"ωB97M-V": [-13.2, -8.7, -5.7], "PBE0-D3(BJ)": [-14.2, -9.5, -6.2], "r²SCAN-D4": [-14.1, -9.3, -6.1], "ωB97M(2)": [-13.8, -9.3, -6.1], "CCSD(T)": [-13.5, -9.0, -5.8]}}}}, "simulated_growth": {"about": "Simulated every 25 °C. Growth is the metal's atoms a nm² in the last cycle, and counts from 0.15. It's unlimited, as in chemical vapour deposition, if it's over 30 or if a dose of the precursor by itself still deposits over a quarter as much after 200 to 1,900 s of it, on the shared steps, which lack any traps or routes that this cycle's add. That deposit may then still be changing, by tenfold or more. What one reactant deposits otherwise is named at about that share, and etching is a net loss of the metal. Such rates assume an endless supply of gas. Self-limited growth needn't be saturated, since the cycle may clear the residues that stop a reactant by itself. A window is where growth is self-limited, the metal's share of the deposit is within 9 at.% of the film's, the precursor doesn't go on depositing with its residues, and no foreign solid is named. One is named only if it's favoured at the end of every dose (in unlimited growth, of the precursor's), among the elements and the incomplete set of compounds, nearly all binary, that were calculated. The face also has to hold over one atom a nm² of each of its foreign elements, even if only in whole ligands, so a solid may be favoured within a window too. Of several, the one that gains most for each of its atoms is named, though another may be more stable. Where the cycles swing, and no solid passes that test in all of them, one that passes it in over half of them is named. All four functionals put every checked deposition from a halide, a carbonyl or RuO4 too far uphill, by about half of its enthalpy's mean size, so a lack of growth, or etching, may be false even where they agree.", "doubt": "MoOCl2 or SiO leaves as fast as its vapour pressure in the model allows at 550 to 650 °C in rev-vdW-DF2; 350 °C in r²SCAN+rVV10; 550 to 650 °C in optB88-vdW; 425 to 550 °C in RPBE. That rate is an upper bound, and the pressure can be several powers of ten off, so any etching, onset or end of growth there is unsure. Near or below the simulated amounts of O*, DFT's layers rebuild the face or react, so their saturation is unsure, and a real face may go on reacting.", "rev-vdW-DF2": {"outcomes": {"50 to 550 °C": "no growth of Mo5Si3, with solid SiO2 favoured", "575 to 650 °C": "self-limited growth, off the film's composition, with solid SiO2 favoured"}, "°C": [100, 150, 200, 250, 300, 350, 400], "Mo in a cycle": [0, 0.0092, 0, 0, 0, 0, 0], "Si in a cycle": [0, 0.018, 0, 0, 0, 0, 0], "Mo from the precursor alone": [0, 0.0065, 0, 0, 0, 0, 0], "still_changing_in_the_last_cycle": "175 °C", "earlier_cycles_that_did_grow_where_the_last_doesn't,_if_ten_or_more": {"200 °C": 12}, "at_400_°C_where_the_cycles_give_no_growth": {"left_on_each_nm2": {"O*": 20, "Si*": 18}}}, "r²SCAN+rVV10": {"outcomes": {"50 to 650 °C": "no growth of Mo5Si3, with solid SiO2 favoured"}, "°C": [100, 150, 200, 250, 300, 350, 400], "Mo in a cycle": [0, 0.014, 0, 0, 0, 0, 0], "Si in a cycle": [0, 0, 0, 0, 0, 0], "Mo from the precursor alone": [0, 0.0062, 0.018, 0, 0, 0, 0], "still_changing_in_the_last_cycle": "75 and 150 to 175 °C", "earlier_cycles_that_did_grow_where_the_last_doesn't,_if_ten_or_more": {"200 °C": 12}, "at_400_°C_where_the_cycles_give_no_growth": {"left_on_each_nm2": {"O*": 20, "Si*": 15}}}, "optB88-vdW": {"outcomes": {"50 to 575 °C": "no growth of Mo5Si3, with solid SiO2 favoured", "600 to 650 °C": "self-limited growth, off the film's composition, with solid SiO2 favoured"}, "°C": [100, 150, 200, 250, 300, 350, 400], "Mo in a cycle": [0, 0.006, 0, 0, 0, 0, 0], "Si in a cycle": [0, 0.012, 0, 0, 0, 0, 0], "Mo from the precursor alone": [0, 0, 0, 0, 0, 0, 0], "earlier_cycles_that_did_grow_where_the_last_doesn't,_if_ten_or_more": {"175 °C": 15}, "where_the_layer_swings_from_cycle_to_cycle_so_that_the_last_ones'_mean_is_given": "575 °C", "at_400_°C_where_the_cycles_give_no_growth": {"left_on_each_nm2": {"O*": 20, "Si*": 14}}}, "RPBE": {"outcomes": {"50 to 425 °C": "no growth of Mo5Si3, with solid SiO2 favoured", "450 to 475 °C": "self-limited growth, off the film's composition, with solid SiO2 favoured", "500 °C": "self-limited growth, off the film's composition", "525 to 650 °C": "self-limited growth, off the film's composition; a dose converts or removes nearly all of the main solid within reach, so the amounts may depend on that assumed depth"}, "°C": [100, 150, 200, 250, 300, 350, 400], "Mo in a cycle": [0, 0, 0, 0, 0, 0, 0.011], "Si in a cycle": [0.042, 0, 0, 0, 0, 0, 0.023], "Mo from the precursor alone": [0, 0, 0, 0, 0, 0, 0], "still_changing_in_the_last_cycle": "100 to 125 °C", "at_400_°C_where_the_cycles_give_no_growth": {"left_on_each_nm2": {"O*": 9.7, "Si*": 7.3}, "most_limiting_step": "SiO* → SiO(g), in the dose and purge of SiH2I2. Its barrier on the bare face is 1.66 eV. Made ten times faster both ways, it raises the growth a few cycles later from 0.011 to 0.17, the most of 15 tried that pile up no residue. Over the last 20 of 200 more cycles the mean growth is 0.21 with that haste, and 0.011 without. The gas's vapour pressure may be what limits it."}}, "rev-vdW-DF2, if every adsorbate crowds every other": {"50 to 575 °C": "no growth of Mo5Si3, with solid SiO2 favoured", "600 to 650 °C": "self-limited growth, off the film's composition, with solid SiO2 favoured"}, "rev-vdW-DF2, if a metal atom can join or leave the film with one halogen, as at a kink": {"50 to 550 °C": "no growth of Mo5Si3, with solid SiO2 favoured", "575 to 625 °C": "self-limited growth, off the film's composition, with solid SiO2 favoured", "650 °C": "self-limited growth, off the film's composition, with solid SiO2 favoured; a dose converts or removes nearly all of the main solid within reach, so the amounts may depend on that assumed depth"}}, "one_simulated_cycle": {"about": "Cycle 60 of rev-vdW-DF2's simulation at 575 °C, on each nm². Only the largest amounts are given.", "doses": [{"dose": "MoO2Cl2", "gases_given_off_less_taken_up": {"MoO2Cl2(g)": -0.29, "SiCl2(g)": 0.18, "SiO(g)": 0.15, "MoOCl2(g)": 0.1, "MoOCl3(g)": 0.0085}, "left_after_its_purge": {"O*": 20, "Si*": 14}, "change_in_solids": {"MoSi2(s)": 0.18}}, {"dose": "SiH2I2", "gases_given_off_less_taken_up": {"SiH2I2(g)": -1100, "H2(g)": 1100, "SiI2(g)": 1100, "I(g)": 1.8, "SiO(g)": 0.32, "I2(g)": 0.11}, "left_after_its_purge": {"O*": 20, "Si*": 15}, "change_in_solids": {}}]}, "simulated_window_up_to_400_°C": {"rev-vdW-DF2": "none", "r²SCAN+rVV10": "none", "optB88-vdW": "none", "RPBE": "none", "agreement": "No functional has one.", "rev-vdW-DF2, if every adsorbate crowds every other": "none", "rev-vdW-DF2, if a metal atom can join or leave the film with one halogen, as at a kink": "none"}}